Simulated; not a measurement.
{"formula": "C12H34Gd2N2O26P4", "space_group": "P-1", "property": "band gap and magnetic moments under pressure", "method": {"name": "r²SCAN+rVV10, from cells of slightly less and more volume with the shape and atoms relaxed, at 0 K", "program": "dft", "known_error": "In our tests of r²SCAN on nine mostly stiff crystals without moments, the gap's dE/d ln V was on average 1.0 eV from the measured one and its dE/dP 7 meV per GPa, though a soft crystal's error per GPa can be many times that, and those tests say nothing of a magnet's slopes."}, "notes": ["The remaining notes are on the crystal's structure and ground state.", "The gap in r²SCAN+rVV10 is typically 20 to 30% too narrow, by our tests.", "r²SCAN+rVV10 can choose the wrong magnetic order, or give one to a crystal that really has none."], "caution": "Some of these results are doubtful; see the notes after them.", "structure": {"cell": {"a": 9.333, "b": 9.57, "c": 9.572, "alpha": 106.84, "beta": 98.37, "gamma": 110.51}, "sites": [["N", "2i", 0.2397, 0.3311, 0.1878], ["H", "2i", 0.0462, 0.1092, 0.1244], ["H", "2i", 0.1074, 0.235, 0.9597], ["H", "2i", 0.1586, 0.1876, 0.3132], ["H", "2i", 0.1714, 0.3897, 0.2341], ["H", "2i", 0.2536, 0.896, 0.909], ["H", "2i", 0.2347, 0.6581, 0.8137], ["H", "2i", 0.3132, 0.2864, 0.9859], ["H", "2i", 0.3267, 0.4714, 0.4896], ["H", "2i", 0.3507, 0.07, 0.6637], ["H", "2i", 0.3831, 0.7929, 0.7979], ["H", "2i", 0.4255, 0.8245, 0.5588], ["H", "2i", 0.4003, 0.3217, 0.4553], ["H", "2i", 0.4352, 0.8229, 0.3951], ["H", "2i", 0.4356, 0.5515, 0.2845], ["H", "2i", 0.473, 0.7202, 0.1254], ["H", "2i", 0.4843, 0.3838, 0.2375], ["H", "2i", 0.494, 0.043, 0.7483], ["Gd", "2i", 0.0891, 0.7257, 0.3176], ["C", "2i", 0.0313, 0.4433, 0.4525], ["C", "2i", 0.0825, 0.0417, 0.5587], ["C", "2i", 0.1681, 0.1689, 0.1976], ["C", "2i", 0.226, 0.3248, 0.0283], ["C", "2i", 0.406, 0.432, 0.2879], ["C", "2i", 0.4184, 0.4387, 0.4493], ["P", "2i", 0.2433, 0.5154, 0.0118], ["P", "2i", 0.2624, 0.0304, 0.1493], ["O", "2i", 0.03, 0.327, 0.4873], ["O", "2i", 0.081, 0.48, 0.3474], ["O", "2i", 0.1063, 0.1582, 0.6734], ["O", "2i", 0.1523, 0.4733, 0.8506], ["O", "2i", 0.1586, 0.8878, 0.1798], ["O", "2i", 0.1815, 0.9833, 0.5269], ["O", "2i", 0.1882, 0.5962, 0.1382], ["O", "2i", 0.2401, 0.9937, 0.9753], ["O", "2i", 0.2704, 0.7585, 0.7951], ["O", "2i", 0.3614, 0.7891, 0.4553], ["O", "2i", 0.4227, 0.6204, 0.0304], ["O", "2i", 0.4361, 0.1043, 0.2378], ["O", "2i", 0.4629, 0.1248, 0.7279]], "relaxed_in": "r²SCAN+rVV10", "starting_structure": "a measured one from the Crystallography Open Database"}, "values": {"gap_slope_with_pressure_meV_per_GPa": 34.2, "gap_slope_with_log_volume_eV": -1.04, "least_direct_gap_slope_with_log_volume_eV": -0.92, "log_moment_slope_with_log_volume": 0.0, "hydrostatic_bulk_modulus_GPa": 30.5}, "ground_state": {"method": "r²SCAN+rVV10", "program": "dft", "energy_above_hull_meV_per_atom": 134, "band_gap_eV": 4.19, "magnetic_order": "ferromagnetic", "kind_of_order_is_decided_in_this_method": false}, "notes_on_the_results": {"notes": ["With 2% less and more volume (steps of 0.02 in ln V), and the shape and atoms relaxed, in the same magnetic order, the pressure changes by +0.65 and −0.57 GPa, which is a bulk modulus of 30.5 GPa. Each 1% of volume changes a by 0.34%, b by 0.18% and c by 0.45%, and the angles too.", "The r²SCAN+rVV10 gap changes by +19 meV when squeezed and by −23 meV when stretched, so dE/d ln V is −1.04 eV and dE/dP is 34.2 meV per GPa.", "The least direct gap changes by +16 meV when squeezed and by −20 meV when stretched, so its dE/d ln V is −0.92 eV and its dE/dP is 30.1 meV per GPa.", "The integral of the spin density's size, which is 0.18 μB per atom, changes by 0.00% when squeezed and by 0.00% when stretched, so d ln m/d ln V is 0.00. The net moment doesn't change.", "A slope of under 1 eV in the volume is within the method's error, so even its sign is unsure.", "The remaining notes are on the crystal's structure and ground state.", "The magnetic order is undecided, since the lowest states are too close to rank with confidence."]}, "run_times": {"this_property": ["r²SCAN+rVV10 relaxation in a fixed cell, 11 runs (80 atoms, 4×4×4 k-mesh, spin-polarised): from 2.6 min (1 step) to 14 min (9 steps) on 16 vCPUs, summing to 68 min.", "r²SCAN+rVV10 single point with band energies, 3 runs (80 atoms, 4×4×4 k-mesh, spin-polarised): from 67 s (bands at 64 k-points) to 3.0 min (bands at 70 k-points) on 16 vCPUs, summing to 5.3 min.", "Together these used 20 vCPU-hours."]}}